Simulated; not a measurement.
{"formula": "RbGdTe4", "space_group": "P4/nbm", "property": "Mössbauer parameters", "of": {"nucleus": "155Gd"}, "method": {"name": "r²SCAN+rVV10", "program": "dft", "known_error": "In our tests its isomer shifts missed 17 measured ones by 0.02 mm/s on average, of a range of 0.7."}, "notes": ["The parameters are for atoms at rest. Velocities are for the γ ray of 86.5 keV. The coupling is eQVzz, for the ground level's tabulated quadrupole moment Q of +1270 mb (Stone, IAEA, INDC(NDS)-0833, 2021).", "The isomer shift is against a source in SmPd₃, from the density at the nucleus by a straight line that is fitted to the measured shifts of 17 sites. Thirteen of those sites are in closely related silicides, and none is in an oxide. In our tests on three metals, Vzz was 0.4 to 1.6 times the measured one.", "Spin–orbit coupling is left out, which can move the gradients at and beside Gd and Te. In our tests it moved some heavy elements' by next to nothing, and Bi's in Bi₂Se₃ by over half.", "The gradients are those of the magnetic state, whose order, uneven filling of the orbitals or slight distortion can give a site a gradient or an asymmetry that the structure's symmetry forbids.", "The remaining notes are on the crystal's structure and ground state.", "r²SCAN+rVV10 can choose the wrong magnetic order, or give one to a crystal that really has none."], "caution": "The crystal's structure or ground state is in some doubt; see the notes after the results.", "structure": {"origin_choice": 2, "cell": {"a": 6.871, "c": 8.988}, "sites": [["Rb", "2a", 0.25, 0.25, 0], ["Gd", "2b", 0.25, 0.25, 0.5], ["Te", "8m", 0.1061, 0.8939, 0.2949]], "relaxed_in": "r²SCAN+rVV10", "starting_structure": "a measured one from the Crystallography Open Database"}, "values": {"sites": {"Gd": {"isomer_shift_mm_per_s": 0.61, "quadrupole_coupling_mm_per_s": 1.55, "Vzz_1e21_V_per_m2": 3.53, "asymmetry": 0.01, "Vzz_axis": "along c"}}}, "ground_state": {"method": "r²SCAN+rVV10", "program": "dft", "energy_above_hull_meV_per_atom": 0, "magnetic_order": "antiferromagnetic"}, "notes_on_the_results": {"notes": ["No hyperfine field is given, since in our tests at Eu and Gd its contact part was 3 to 8 times the whole measured field.", "The remaining notes are on the crystal's structure and ground state.", "In r²SCAN+rVV10, a gap as narrow as this crystal's is often half the real one, or less."]}, "run_times": {"this_property": ["r²SCAN+rVV10 single point with electric field gradients (24 atoms, 4×4×4 k-mesh, spin-polarised): 62 s on 16 vCPUs (AMD EPYC)."]}}